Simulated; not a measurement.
{"formula": "Zn3WN4", "space_group": "Pmn2_1", "property": "point defect", "of": {"defect": "Zn on W's site"}, "method": {"name": "r²SCAN supercell at one k-point, searched from several starting structures in PBEsol, corrected for its size, and set against HSE06's band edges", "program": "VASP 6.6.1, with our DFT code for the band edges and the permittivity, and pydefect 0.10.1 for the correction", "known_error": "This sort of defect wasn't checked systematically, but donors' levels deeper than 0.1 eV were 0.4 eV from measured ones on average, and anion vacancies' 0.6 eV; formation energies were 0.5 eV off for Schottky and Frenkel pairs, nearly all in halides, and a like calculation of neutral oxygen vacancies was 0.8 eV off."}, "notes": ["Charges from +4 to −4 were calculated, in a supercell of 64 atoms whose images lie 10.1 Å apart. There, at one mean-value k-point, away from Γ, VASP relaxed 36 defect structures with PBEsol, and then, with r²SCAN, the best at each charge that the defect held. A relaxation stops, often at its first step in the second functional, once it is predicted to gain under 4 meV more in the first or 8 meV in the second, and that gain is counted. One that runs out of steps may have up to 50 meV left. The size correction (after Kumagai and Oba) uses a static permittivity of 11.4 to 13.6 by axis.", "The remaining notes are on the crystal's structure and ground state.", "The gap in r²SCAN is typically 20 to 30% too narrow, by our tests."], "caution": "Some of these results are doubtful; see the notes after them.", "structure": {"cell": {"a": 6.514, "b": 5.634, "c": 5.309}, "sites": [["Zn", "2a", 0, 0.1676, 0], ["Zn", "4b", 0.2487, 0.3324, 0.4993], ["W", "2a", 0, 0.83, 0.5], ["N", "2a", 0, 0.1433, 0.6163], ["N", "2a", 0, 0.8292, 0.1498], ["N", "4b", 0.2366, 0.6735, 0.6159]], "relaxed_in": "r²SCAN", "starting_structure": "a calculated one from the Materials Project"}, "values": {"host_band_gap_eV": 3.84, "stable_charges": null, "transition_levels": [{"charges": "+2/+1", "above_valence_band_eV": 1.51, "below_conduction_band_eV": 2.33}, {"charges": "+1/0", "above_valence_band_eV": null, "below_conduction_band_eV": null}, {"charges": "0/-2", "above_valence_band_eV": null, "below_conduction_band_eV": null}, {"charges": "-2/-3", "above_valence_band_eV": 2.34, "below_conduction_band_eV": 1.51}, {"charges": "-3/-4", "above_valence_band_eV": 2.88, "below_conduction_band_eV": 0.97}], "formation_energy_with_fermi_level_at_valence_band_top_eV": {"+2": 3.83, "+1": 5.34, "0": null, "-1": 8.86, "-2": 10.59, "-3": 12.92, "-4": 15.8}, "formation_energy_with_fermi_level_in_mid_gap_eV": null, "growth_for_these_energies": {"chemical_potentials_from_elements_at_0_K_eV": {"Zn": 0.0, "W": -0.23}, "in_equilibrium_with": ["elemental Zn", "solid W₂N₃ from the Materials Project"]}, "unpaired_electrons": {"+2": 0, "+1": 1, "0": 0, "-2": 2, "-3": 1, "-4": 0}}, "ground_state": {"method": "r²SCAN", "program": "our DFT code", "energy_above_hull_meV_per_atom": 0, "magnetic_order": "none"}, "notes_on_the_results": {"notes": ["Aligned by the mean electrostatic potential, HSE06's valence-band top lies 0.57 eV below r²SCAN's, and its conduction-band bottom 0.25 eV above r²SCAN's, whose gap is 3.02 eV with the supercell's settings. These values leave out spin–orbit coupling, which hardly changes the ground state's gap. Unless it is said below, a deep level stays put while those edges move, so its depth changes by that edge's shift.", "It isn't clear whether one of its orbitals shifts with a band edge from r²SCAN to HSE06, which leaves its level (+3/+2) unsettled.", "At a charge of −4, it has 4 N at 2.00 Å, where W had 4 N at 1.87 Å. At a charge of −3, with one unpaired electron and 75% of the atoms' spin on four N and one Zn, it has 4 N at 1.98 Å, where W had 4 N at 1.87 Å. At a charge of −2, with two unpaired electrons and 73% of the atoms' spin on four N and one Zn, it has 4 N at 1.93 to 2.03 Å, where W had 4 N at 1.87 Å. At a charge of +1, with one unpaired electron and 76% of the atoms' spin on two N, it has 3 N at 1.83 to 2.05 Å, where W had 4 N at 1.87 Å (of which 1 N is now 2.69 Å away), and lies 0.7 Å off the site, and one N atom has moved 2.1 Å off its site, and two N have formed a bond of 1.21 Å. At a charge of +2, it has 3 N at 1.81 to 2.09 Å, where W had 4 N at 1.87 Å (of which 1 N is now 2.78 Å away), and lies 0.9 Å off the site, and one N atom has moved 2.1 Å off its site, and two N have formed a bond of 1.14 Å.", "At a charge of 0 it or the atoms near it can rearrange, but the best such structure that was found misses being stable by 0.18 eV where it comes nearest: it has 3 N at 1.83 to 2.00 Å, where W had 4 N at 1.87 Å (of which 1 N is now 2.94 Å away), and lies 0.8 Å off the site, and one N atom has moved 2.2 Å off its site, and two N have formed a bond of 1.15 Å.", "By these energies the crystal can't form from N₂ at 1000 K and 1 bar (−1.03 eV for N), so the growth that needs the least of that gas is taken, whether or not it is the best.", "The following capture's numbers are only for information, and aren't settled, since the energy of one of its two charges isn't. At a charge of 0 the defect can capture a hole from the valence-band top, which frees 1.92 eV. The atoms then move, by 10.3 amu^½ Å in mass-weighted distance, and give 1.27 eV to phonons, so the emission peaks at 0.66 eV. Of that relaxation, 0.15 eV is the correction for the cell's size, mostly for the ions' polarisation beyond it. The motion and its forces are only those within the cell. By the forces that set off that motion, the phonons' mean energy is 21 meV, and so the Huang–Rhys factor is 60. That makes the band 0.39 eV wide at half its height in the cold, and 0.62 eV at 300 K. The two states' parabolas cross 0.09 eV up, which is the classical barrier to capture without light. Any error in HSE06's gap passes into these energies. This capture is at the level (+1/0), 1.92 eV above the valence-band top and 1.92 eV below the conduction-band bottom. That isn't among the levels above, since the state at a charge of 0 misses being stable by 0.18 eV where it comes nearest. In that state, it has 3 N at 1.83 to 2.00 Å, where W had 4 N at 1.87 Å (of which 1 N is now 2.94 Å away), and lies 0.8 Å off the site, and one N atom has moved 2.2 Å off its site, and two N have formed a bond of 1.15 Å.", "The energy at a charge of +3 turns on whether one of its orbitals shifts with a band edge from r²SCAN to HSE06, so neither that nor its levels are settled. The closed shell at a charge of 0 came out unstable beside a stable open one, from whose structure it wasn't started. So a lower form or spin of it may have been missed, and its energy and levels aren't settled. That charge may be the lowest in mid-gap, so the energy there isn't settled. Whether a charge more positive than +2 is stable isn't known, since that turns on an energy that this method can't give.", "These numbers aren't settled, and are only for information. The charges that came out stable are +3, +2, +1, −2, −3 and −4. With the Fermi level at the valence-band top, the formation energy came out at 5.02 eV at a charge of +4, 3.56 eV at +3 and 7.26 eV at 0. Counted from the valence-band top, the runs put the level (+3/+2) at 0.27 eV and the level (+1/−2) at 1.75 eV. In mid-gap the formation energy came out at 6.74 eV.", "The size correction reaches 3.5 eV, so the energy at a charge of −3 and −4 is less sure. Each charge's spin was chosen at a k-point that splits degenerate levels, and in PBEsol unless another came close there, so a higher one may be the true one. This Zn has no valence electron left to give once the defect's charge is −4, so at +2 the further holes are on the host's atoms. Only the nearest neighbours are listed, so longer bonds may be left out. HSE06 often makes so wide a gap too narrow, by a few tenths of an eV or, in the widest, by over 2 eV, so levels may lie further from one edge or both than is given, and one just inside the true gap may be missed. The edges' error also passes into the formation energies of charged states, and of those with a shallow or localised carrier."]}, "run_times": {"this_property": ["Our DFT code, r²SCAN single point (16 atoms, 48 k-points): 11 s on 4 vCPUs (AMD EPYC).", "Our DFT code, HSE06 single point with band energies (16 atoms, 54 k-points, bands at 6 k-points): 1.8 min on 16 vCPUs (AMD EPYC).", "Our DFT code, r²SCAN single point with band energies (16 atoms, 108 k-points, bands at 4 k-points): 21 s on 4 vCPUs (AMD EPYC).", "Our DFT code, r²SCAN DFPT Γ-point phonons, permittivity and Born charges with their ground state (16 atoms, 48 k-points, further k-points of its own for the field's response): 45 s on 16 vCPUs (AMD EPYC).", "pydefect, finite-size charge corrections, 47 runs: 2 to 4 s each on 4 vCPUs, summing to 2.1 min.", "Its runs, timed or not, include those on the perfect crystal, and any on an element, but not those behind its hull of competing phases."]}}